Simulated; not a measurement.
{"formula": "V2MoRh3", "space_group": "P4/mmm", "property": "electric field gradients and quadrupole couplings", "method": {"name": "r²SCAN", "program": "dft", "known_error": "In our tests on 74 crystals, 83 quadrupole couplings of various elements lay typically 10% from the measured ones, and within 25% four times in five, though small ones can be far off."}, "notes": ["The gradients are for atoms at rest. Vzz is the tensor's principal value of largest size. A coupling is the size of eQVzz/h, for the isotope's tabulated quadrupole moment Q (Stone, IAEA, INDC(NDS)-0833, 2021). A site's number counts its element's sites in the structure's order."], "caution": "Some of these results are doubtful; see the notes after them.", "values": {"sites": {"V": {"Vzz_1e21_V_per_m2": 1.27, "asymmetry": 0.0, "Vzz_axis": "along c", "isotope": "51V", "quadrupole_coupling_size_MHz": 1.6, "highest_NQR_line_MHz": 0.343}, "Mo": {"Vzz_1e21_V_per_m2": null}, "Rh1": {"Vzz_1e21_V_per_m2": 5.58, "asymmetry": 0.0}, "Rh2": {"Vzz_1e21_V_per_m2": 2.51, "asymmetry": 0.0}}}, "structure": {"cell": {"a": 2.72, "c": 11.156}, "sites": [["V", "2g", 0, 0, 0.3373], ["Mo", "1a", 0, 0, 0], ["Rh", "1d", 0.5, 0.5, 0.5], ["Rh", "2h", 0.5, 0.5, 0.1765]], "relaxed_in": "r²SCAN", "starting_structure": "a calculated one from the Alexandria database"}, "ground_state": {"method": "r²SCAN", "program": "dft", "energy_above_hull_meV_per_atom": 35, "magnetic_order": "none"}, "notes_on_the_results": {"notes": ["In 10²¹ V/m², Vzz comes out as −0.2 (asymmetry 0.00) at Mo. That isn't given as a value, since it changes much with the k-points.", "By Löwdin's projections, V's d orbitals hold 3.85 electrons, and dxy + dx²−y² − (dxz + dyz)/2 − dz² is +0.16, with z along the axis of Vzz. These counts move charge from anions to cations, so they compare only between sites with like neighbours, and to about 0.03 electron. A positive imbalance makes Vzz more positive, but uneven p orbitals, which aren't counted, often outweigh it.", "At Rh1 and Rh2, a coarser mesh of k-points may change the gradient by up to a quarter, or by 0.04 × 10²¹ V/m² where it is small."]}, "run_times": {"this_property": ["r²SCAN single point with electric field gradients (6 atoms, 4,500 k-points): 12 s on 16 vCPUs (AMD EPYC).", "r²SCAN single point with electric field gradients (6 atoms, 2,312 k-points): 20 s on 4 vCPUs (AMD EPYC).", "r²SCAN single point (6 atoms, 1,296 k-points): 15 s on 4 vCPUs (AMD EPYC).", "Together these used 5.5 vCPU-minutes."]}}